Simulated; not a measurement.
{"series": "The O–Ti system: Hall coefficients", "what_changes": "the structure, and the share of Ti where the formulas differ", "about": "These values are gathered from the members' own records, and the series may have further members that aren't given here. A pair of members is compared in the methods that have both. The methods disagree on it if two put it in opposite orders, each by more than any stated margin, and it's otherwise too close to tell if one is within that margin. Signs are counted likewise. A percentage is null where the mean size is within the margin. Agreement between methods doesn't show that they're right.", "quantities": [{"quantity": "the mean weak-field Hall coefficient at 295 K, for equal mean free paths, in 1e-10 m³/C", "methods_and_checks": ["Plane-wave PAW DFT, on perfect crystals at zero pressure, some of which may really be disordered, or stable only at another pressure or temperature. The main method is r²SCAN. Every method takes the main one's 0 K lattice. The transport is semiclassical, and the scattering isn't calculated: all states are assumed to have equal paths. The mean is a third of the Hall tensor's trace, and is negative for electrons. Our Hall coefficients missed their lab check, which was fixed beforehand for equal paths. In 15 nonmagnetic compounds at room temperature, two of them silicides and none an aluminide, the main method's differed from the measured ones by a median 59%, with one sign wrong, and 5 of 14 elements' signs were wrong too. For equal times the compounds' differed by 57%, with no sign wrong. With the phonons' own scattering they differed by 39%, with no sign wrong, in the 14 that gave a value. Most of the measurements are of films or were read off figures, and three doubtful ones were left out. Other studies of three of our worst misses, which we looked for only afterwards, differ from those used by up to tenfold and lie nearer to ours, so these figures may overstate our errors up to twofold."], "members": [{"member": "Ti2O (P-3m1)", "note": "In HSE06 the program warned of a possible lower state, with a gap or unpaired spins, though true metals can get that warning too. None was searched for. For a field along at least one axis, the Hall coefficient's sign depends on the scattering.", "r²SCAN": -2.52, "PBEsol": -2.71, "LAK": -2.48, "HSE06": -2.46}, {"member": "Ti3O (P-31c)", "note": "In HSE06 the program warned of a possible lower state, with a gap or unpaired spins, though true metals can get that warning too. None was searched for. The mean Hall coefficient's sign depends on the scattering: r²SCAN's for equal paths is the opposite of that for equal times, and so may be wrong. In r²SCAN its bands' parts of the mean Hall coefficient for equal paths nearly cancel, so unequal scattering could change even its sign. In r²SCAN its ρλ differs 2.3-fold between directions, so a polycrystal's Hall coefficient can lie far from this mean.", "r²SCAN": 0.993, "PBEsol": 1.37, "LAK": 0.673, "HSE06": 1.38}, {"member": "Ti3O (P312)", "note": "In HSE06 the program warned of a possible lower state, with a gap or unpaired spins, though true metals can get that warning too. None was searched for. For a field along at least one axis, the Hall coefficient's sign depends on the scattering. In r²SCAN its bands' parts of the mean Hall coefficient for equal paths nearly cancel, so unequal scattering could change even its sign.", "r²SCAN": -2.49, "PBEsol": -3.36, "LAK": -2.36, "HSE06": -5.48}, {"member": "Ti6O (P-31c)", "note": "In HSE06 the program warned of a possible lower state, with a gap or unpaired spins, though true metals can get that warning too. None was searched for. In r²SCAN its bands' parts of the mean Hall coefficient for equal paths nearly cancel, so unequal scattering could change even its sign.", "r²SCAN": 2.53, "PBEsol": 2.23, "LAK": 2.65, "HSE06": 2.47}, {"member": "Ti6O (P-31m)", "note": "In HSE06 the program warned of a possible lower state, with a gap or unpaired spins, though true metals can get that warning too. None was searched for. The mean Hall coefficient's sign depends on the scattering: r²SCAN's for equal paths is the opposite of that for equal times and the phonons' own scattering in r²SCAN, and so may be wrong. In r²SCAN its bands' parts of the mean Hall coefficient for equal paths nearly cancel, so unequal scattering could change even its sign. In r²SCAN its ρλ differs 2-fold between directions, so a polycrystal's Hall coefficient can lie far from this mean.", "r²SCAN": 0.423, "PBEsol": 1.21, "LAK": 0.036, "HSE06": 0.181}], "agreement": {"margin": 0.05, "all methods": {"on_each_member's_sign": {"agree": 4, "disagree": 0, "too_close_to_tell": 1}, "on_each_pair's_order": {"agree": 9, "disagree": 1}}, "PBEsol against r²SCAN": {"on_each_member's_sign": {"agree": 5, "disagree": 0}, "on_each_pair's_order": {"agree": 9, "disagree": 0, "too_close_to_tell": 1}, "mean_difference": -0.0392, "mean_absolute_difference_as_percent_of_the_mean_size": 28.2, "mean_absolute_difference_in_changes_between_members_as_percent_of_their_mean_size": 29.4}, "LAK against r²SCAN": {"on_each_member's_sign": {"agree": 4, "disagree": 0, "too_close_to_tell": 1}, "on_each_pair's_order": {"agree": 9, "disagree": 0, "too_close_to_tell": 1}, "mean_difference": -0.0834, "mean_absolute_difference_as_percent_of_the_mean_size": 11.1, "mean_absolute_difference_in_changes_between_members_as_percent_of_their_mean_size": 10.9}, "HSE06 against r²SCAN": {"on_each_member's_sign": {"agree": 5, "disagree": 0}, "on_each_pair's_order": {"agree": 9, "disagree": 0, "too_close_to_tell": 1}, "mean_difference": -0.569, "mean_absolute_difference_as_percent_of_the_mean_size": 41.7, "mean_absolute_difference_in_changes_between_members_as_percent_of_their_mean_size": 51.9}}}, {"quantity": "the mean weak-field Hall coefficient at 295 K, for equal relaxation times, in 1e-10 m³/C", "methods_and_checks": ["Plane-wave PAW DFT, on perfect crystals at zero pressure, some of which may really be disordered, or stable only at another pressure or temperature. The main method is r²SCAN. Every method takes the main one's 0 K lattice. The transport is semiclassical, and the scattering isn't calculated: all states are assumed to have equal times. The mean is a third of the Hall tensor's trace, and is negative for electrons. Our Hall coefficients missed their lab check, which was fixed beforehand for equal paths. In 15 nonmagnetic compounds at room temperature, two of them silicides and none an aluminide, the main method's differed from the measured ones by a median 59%, with one sign wrong, and 5 of 14 elements' signs were wrong too. For equal times the compounds' differed by 57%, with no sign wrong. With the phonons' own scattering they differed by 39%, with no sign wrong, in the 14 that gave a value. Most of the measurements are of films or were read off figures, and three doubtful ones were left out. Other studies of three of our worst misses, which we looked for only afterwards, differ from those used by up to tenfold and lie nearer to ours, so these figures may overstate our errors up to twofold."], "members": [{"member": "Ti2O (P-3m1)", "note": "In HSE06 the program warned of a possible lower state, with a gap or unpaired spins, though true metals can get that warning too. None was searched for. For a field along at least one axis, the Hall coefficient's sign depends on the scattering.", "r²SCAN": -3.55, "PBEsol": -4.1, "LAK": -3.28, "HSE06": -3.04}, {"member": "Ti3O (P-31c)", "note": "In HSE06 the program warned of a possible lower state, with a gap or unpaired spins, though true metals can get that warning too. None was searched for. The mean Hall coefficient's sign depends on the scattering: r²SCAN's for equal paths is the opposite of that for equal times, and so may be wrong. In r²SCAN its bands' parts of the mean Hall coefficient for equal paths nearly cancel, so unequal scattering could change even its sign. In r²SCAN its ρλ differs 2.3-fold between directions, so a polycrystal's Hall coefficient can lie far from this mean.", "r²SCAN": -0.199, "PBEsol": -2.38, "LAK": 0.842, "HSE06": -2.37}, {"member": "Ti3O (P312)", "note": "In HSE06 the program warned of a possible lower state, with a gap or unpaired spins, though true metals can get that warning too. None was searched for. For a field along at least one axis, the Hall coefficient's sign depends on the scattering. In r²SCAN its bands' parts of the mean Hall coefficient for equal paths nearly cancel, so unequal scattering could change even its sign.", "r²SCAN": -1.33, "PBEsol": -5.5, "LAK": 0.653, "HSE06": -1.64}, {"member": "Ti6O (P-31c)", "note": "In HSE06 the program warned of a possible lower state, with a gap or unpaired spins, though true metals can get that warning too. None was searched for. In r²SCAN its bands' parts of the mean Hall coefficient for equal paths nearly cancel, so unequal scattering could change even its sign.", "r²SCAN": 0.424, "PBEsol": 0.301, "LAK": 0.749, "HSE06": 1.11}, {"member": "Ti6O (P-31m)", "note": "In HSE06 the program warned of a possible lower state, with a gap or unpaired spins, though true metals can get that warning too. None was searched for. The mean Hall coefficient's sign depends on the scattering: r²SCAN's for equal paths is the opposite of that for equal times and the phonons' own scattering in r²SCAN, and so may be wrong. In r²SCAN its bands' parts of the mean Hall coefficient for equal paths nearly cancel, so unequal scattering could change even its sign. In r²SCAN its ρλ differs 2-fold between directions, so a polycrystal's Hall coefficient can lie far from this mean.", "r²SCAN": -1.71, "PBEsol": -1.4, "LAK": -2.04, "HSE06": -1.84}], "agreement": {"margin": 0.05, "all methods": {"on_each_member's_sign": {"agree": 3, "disagree": 2}, "on_each_pair's_order": {"agree": 5, "disagree": 5}}, "PBEsol against r²SCAN": {"on_each_member's_sign": {"agree": 5, "disagree": 0}, "on_each_pair's_order": {"agree": 7, "disagree": 3}, "mean_difference": -1.34, "mean_absolute_difference_as_percent_of_the_mean_size": 101.7, "mean_absolute_difference_in_changes_between_members_as_percent_of_their_mean_size": 116.5}, "LAK against r²SCAN": {"on_each_member's_sign": {"agree": 3, "disagree": 2}, "on_each_pair's_order": {"agree": 9, "disagree": 1}, "mean_difference": 0.658, "mean_absolute_difference_as_percent_of_the_mean_size": 54.7, "mean_absolute_difference_in_changes_between_members_as_percent_of_their_mean_size": 57.1}, "HSE06 against r²SCAN": {"on_each_member's_sign": {"agree": 5, "disagree": 0}, "on_each_pair's_order": {"agree": 8, "disagree": 2}, "mean_difference": -0.283, "mean_absolute_difference_as_percent_of_the_mean_size": 52.8, "mean_absolute_difference_in_changes_between_members_as_percent_of_their_mean_size": 69.1}}}, {"quantity": "the mean weak-field Hall coefficient at 295 K, for the phonons' own scattering, in 1e-10 m³/C", "methods_and_checks": ["Plane-wave PAW DFT, on perfect crystals at zero pressure, some of which may really be disordered, or stable only at another pressure or temperature. The main method is r²SCAN. The linearised Boltzmann equation was solved at 295 K, at each functional's own 0 K lattice and without spin–orbit coupling, with harmonic phonons and their couplings from density-functional perturbation theory. It leaves out thermal expansion, anharmonicity, defects and all other scattering. The mean is a third of the Hall tensor's trace, and is negative for electrons. Our Hall coefficients missed their lab check, which was fixed beforehand for equal paths. In 15 nonmagnetic compounds at room temperature, two of them silicides and none an aluminide, the main method's differed from the measured ones by a median 59%, with one sign wrong, and 5 of 14 elements' signs were wrong too. For equal times the compounds' differed by 57%, with no sign wrong. With the phonons' own scattering they differed by 39%, with no sign wrong, in the 14 that gave a value. Most of the measurements are of films or were read off figures, and three doubtful ones were left out. Other studies of three of our worst misses, which we looked for only afterwards, differ from those used by up to tenfold and lie nearer to ours, so these figures may overstate our errors up to twofold."], "members": [{"member": "Ti2O (P-3m1)", "note": "In HSE06 the program warned of a possible lower state, with a gap or unpaired spins, though true metals can get that warning too. None was searched for.", "r²SCAN": -2.33, "PBEsol": -4.67, "RPBE": -2.8}, {"member": "Ti6O (P-31m)", "note": "In HSE06 the program warned of a possible lower state, with a gap or unpaired spins, though true metals can get that warning too. None was searched for. In r²SCAN its ρλ differs 2-fold between directions, so a polycrystal's Hall coefficient can lie far from this mean.", "r²SCAN": -0.957}]}, {"quantity": "the transverse magnetoresistance at 295 K, in 10 T and for a path of 10 nm, in %", "methods_and_checks": ["Plane-wave PAW DFT, on perfect crystals at zero pressure, some of which may really be disordered, or stable only at another pressure or temperature. The main method is r²SCAN. Every method takes the main one's 0 K lattice. The transport is semiclassical, and the scattering isn't calculated: all states are assumed to have equal paths. It's a mean over three axes at right angles, and has no lab check."], "members": [{"member": "Ti2O (P-3m1)", "note": "In HSE06 the program warned of a possible lower state, with a gap or unpaired spins, though true metals can get that warning too. None was searched for.", "r²SCAN": 0.66, "PBEsol": 0.74, "LAK": 0.61, "HSE06": 0.61}, {"member": "Ti3O (P-31c)", "note": "In HSE06 the program warned of a possible lower state, with a gap or unpaired spins, though true metals can get that warning too. None was searched for.", "r²SCAN": 1.8, "PBEsol": 1.8, "LAK": 1.7, "HSE06": 2.3}, {"member": "Ti3O (P312)", "note": "In HSE06 the program warned of a possible lower state, with a gap or unpaired spins, though true metals can get that warning too. None was searched for.", "r²SCAN": 1.8, "PBEsol": 2.0, "LAK": 1.6, "HSE06": 1.5}, {"member": "Ti6O (P-31c)", "note": "In HSE06 the program warned of a possible lower state, with a gap or unpaired spins, though true metals can get that warning too. None was searched for.", "r²SCAN": 3.1, "PBEsol": 3.3, "LAK": 2.8, "HSE06": 2.9}, {"member": "Ti6O (P-31m)", "note": "In HSE06 the program warned of a possible lower state, with a gap or unpaired spins, though true metals can get that warning too. None was searched for.", "r²SCAN": 1.1, "PBEsol": 1.0, "LAK": 1.2, "HSE06": 1.4}], "agreement": {"margin": 0.01, "all methods": {"on_each_member's_sign": {"agree": 5, "disagree": 0}, "on_each_pair's_order": {"agree": 9, "disagree": 1}}, "PBEsol against r²SCAN": {"on_each_member's_sign": {"agree": 5, "disagree": 0}, "on_each_pair's_order": {"agree": 9, "disagree": 0, "too_close_to_tell": 1}, "mean_difference": 0.076, "mean_absolute_difference_as_percent_of_the_mean_size": 6.9, "mean_absolute_difference_in_changes_between_members_as_percent_of_their_mean_size": 14.3}, "LAK against r²SCAN": {"on_each_member's_sign": {"agree": 5, "disagree": 0}, "on_each_pair's_order": {"agree": 9, "disagree": 0, "too_close_to_tell": 1}, "mean_difference": -0.11, "mean_absolute_difference_as_percent_of_the_mean_size": 8.9, "mean_absolute_difference_in_changes_between_members_as_percent_of_their_mean_size": 17.0}, "HSE06 against r²SCAN": {"on_each_member's_sign": {"agree": 5, "disagree": 0}, "on_each_pair's_order": {"agree": 9, "disagree": 0, "too_close_to_tell": 1}, "mean_difference": 0.05, "mean_absolute_difference_as_percent_of_the_mean_size": 16.0, "mean_absolute_difference_in_changes_between_members_as_percent_of_their_mean_size": 37.6}}}]}